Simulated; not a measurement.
{"formula": "Ba3MgSb2O9", "space_group": "P-3m1", "property": "elastic stiffness", "method": {"name": "r²SCAN, from the stresses under strains of about 1% with the atoms relaxed, at 0 K", "program": "dft", "known_error": "In our tests of r²SCAN on semiconductors and insulators without moments, the bulk modulus was typically 6% from the measured one (167 crystals), and the shear modulus 4%, mostly too high (57)."}, "notes": ["The constants are the independent ones, in Voigt's notation, with x along a and y in the plane of a and b.", "The first three moduli are a polycrystal's, as Hill's means of Reuss's and Voigt's bounds, and they give the sound speeds and the Debye temperature. The hydrostatic bulk modulus is a single crystal's, in the limit of zero pressure. The minimum conductivity is Cahill's estimate of what vibrations alone would carry in the same solid fully disordered, at high temperature, and isn't the crystal's.", "An elastically stable crystal can still have unstable vibrations.", "The values leave out spin–orbit coupling.", "The remaining notes are on the crystal's structure and ground state.", "The gap in r²SCAN is typically 20 to 30% too narrow, by our tests."], "structure": {"cell": {"a": 5.775, "c": 7.094}, "sites": [["Ba", "1a", 0, 0, 0], ["Ba", "2d", "1/3", "2/3", 0.3423], ["Mg", "1b", 0, 0, 0.5], ["Sb", "2d", "1/3", "2/3", 0.8265], ["O", "3e", 0.5, 0, 0], ["O", "6i", 0.1706, 0.8294, 0.6763]], "relaxed_in": "r²SCAN", "starting_structure": "a calculated one from the Open Quantum Materials Database"}, "values": {"bulk_modulus_GPa": 135, "shear_modulus_GPa": 89.8, "young_modulus_GPa": 220, "poisson_ratio": 0.23, "elastically_stable": true, "elastic_constants_GPa": {"C11": 265, "C12": 74.1, "C13": 63.7, "C33": 280, "C44": 80.4, "C14": 16.3}, "density_g_per_cm3": 6.68, "hydrostatic_bulk_modulus_GPa": 135, "bulk_modulus_bounds_GPa": [135, 135], "shear_modulus_bounds_GPa": [87.9, 91.7], "universal_anisotropy_index": 0.22, "bulk_over_shear_modulus": 1.5, "young_moduli_along_x_y_z_GPa": [231, 231, 256], "linear_compressibilities_along_x_y_z_per_TPa": [2.5, 2.5, 2.43], "longitudinal_sound_speed_km_per_s": 6.17, "transverse_sound_speed_km_per_s": 3.67, "mean_sound_speed_km_per_s": 4.06, "debye_temperature_K": 506, "minimum_lattice_thermal_conductivity_W_per_m_K": 1.3}, "ground_state": {"method": "r²SCAN", "program": "dft", "energy_above_hull_meV_per_atom": 7, "magnetic_order": "none"}, "notes_on_the_results": {"notes": ["The remaining notes are on the crystal's structure and ground state.", "The crystal lies 7 meV per atom above another structure of this formula, a measured one (COD 4000604) in space group P6_3/mmc."]}, "run_times": {"this_property": ["r²SCAN relaxation in a fixed cell for the elastic constants, 4 runs (15 atoms, 100 k-points, 4 steps): 7 to 11 s each on 16 vCPUs (AMD EPYC), summing to 37 s."]}}